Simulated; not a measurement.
{"formula": "Cu2In", "space_group": "P6_3/mmc", "property": "Seebeck coefficient against doping and temperature", "of": {"carriers": "holes"}, "method": {"name": "Boltzmann equation at a constant relaxation time, on r²SCAN's bands with spin–orbit coupling", "program": "The DFT code and BoltzTraP2 26.3.1", "known_error": "In our tests on six undoped semimetals at 300 K, it had the wrong sign in four, and missed the measured coefficients by 9 to 177 μV/K. In later tests with the DFT code on ScAs and WSi₂, whose bands overlap by over 1 eV, it had the right signs, and missed their small coefficients by up to 7 μV/K. Our only test on a doped crystal whose bands overlap by over 0.1 eV in r²SCAN was Cu₃SbSe₄, which is really a semiconductor, and there it missed measured coefficients by up to 340 μV/K."}, "notes": ["Each mass is that of one parabolic band with as many holes and the same conductivity or Seebeck coefficient. Those are of the holes alone, and count the undoped crystal's own among them. The Seebeck mass is null where no such band was found.", "The values without an axis are for grains of all orientations side by side.", "While one sign of carrier conducts, the coefficient depends on how the relaxation time changes with energy, and not on its length. The second set of values has scattering in proportion to the density of states, which in doped crystals missed measurements by more, nearly always falling short, and sometimes had the wrong sign. Among undoped semimetals it had the measured sign in CoSi, NbP, NbAs, TaAs and ScAs, but on r²SCAN's bands not in Fe₂VAl.", "Doping only moves the Fermi level in the static crystal's bands, which is crude at 10²¹ per cm³. Phonon drag and polarons are left out, and whether the crystal can be so doped or so heated isn't calculated.", "The remaining notes are on the crystal's structure and ground state.", "A real form can lie above another if it is made at high pressure or temperature. DFT can also misrank two forms, as r²SCAN puts rutile above anatase, and hcp Co above bcc."], "caution": "Some of these results are doubtful; see the notes after them.", "values": {"seebeck_coefficient_microvolt_per_K": null}, "structure": {"cell": {"a": 4.405, "c": 5.31}, "sites": [["Cu", "2a", 0, 0, 0], ["Cu", "2c", "1/3", "2/3", 0.25], ["In", "2d", "1/3", "2/3", 0.75]], "relaxed_in": "r²SCAN", "starting_structure": "a calculated one from the Materials Project"}, "ground_state": {"method": "r²SCAN", "program": "dft", "energy_above_hull_meV_per_atom": 104, "magnetic_order": "none"}, "notes_on_the_results": {"notes": ["The interpolation misses further points by about 29 meV and puts a band edge 132 meV beyond every calculated level, which is more than our check allows. So the figures are only a guide, and aren't counted as this crystal's values.", "The undoped crystal's own electrons and holes change the coefficient by 10 μV/K or more up to 10²¹ per cm³ at 300 K, up to 10²¹ at 600 K and up to 10²¹ at 900 K, and the second set's often at heavier doping and lower temperature too. Those values hang on the overlap, and on giving electrons and holes the same relaxation time. r²SCAN can close a real gap.", "The bands have an overlap of 5.10 eV, against an overlap of 5.05 eV without spin–orbit coupling. A narrow gap or an overlap can change much with the method, and these results with it.", "Within 0.3 eV of their top, the valence bands have maxima at A (one valley) and at A (one valley, 0.23 eV lower). Valleys with a barrier of under 15 meV between them count as one.", "BoltzTraP2 interpolated the bands from 786 k-points that symmetry leaves distinct, and misses further points in and around the overlap by about 29 meV.", "If the real crystal has a gap, even HSE06 may leave it too narrow or closed, since the structure was relaxed without one, which can move the bonds that set it.", "The undoped values hang on the overlap, and the coefficient above all on the assumption that electrons and holes have the same relaxation time. At 300 and 600 K the two sets disagree even in its sign, so the bands alone don't settle it.", "The highest power factor is sought among the dopings of 10¹⁷ to 10²¹ per cm³ that give the coefficient the carriers' own sign, and leave the Fermi level within 0.5 eV of the overlap. At 600 and 900 K it is still rising at one of those limits. At 300, 600 and 900 K its coefficient is under 100 μV/K in size, so the carriers' own conduction of heat would leave a poor thermoelectric.", "The remaining notes are on the crystal's structure and ground state.", "Another structure of this formula, one from Alexandria in space group Fd-3m, lies 102 meV per atom below the crystal."]}, "run_times": {"this_property": ["r²SCAN+SOC single point with band energies, 4 runs (6 atoms, 800 k-points): from 11 s (bands at 48 k-points) to 24 s (bands at 267 k-points) on 16 vCPUs (AMD EPYC), summing to 81 s.", "BoltzTraP2, band interpolation and Boltzmann transport (6 atoms, 22 bands, 786 irreducible k-points): 79 s on 4 vCPUs (AMD EPYC).", "BoltzTraP2, band interpolation and search for valleys (6 atoms, 22 bands, 786 irreducible k-points): 51 s on 4 vCPUs (AMD EPYC).", "Together these used 30 vCPU-minutes."]}}